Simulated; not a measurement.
{"formula": "MnCr2VTe6", "space_group": "R3", "property": "electric field gradients and quadrupole couplings", "method": {"name": "r²SCAN+rVV10", "program": "dft", "known_error": "In our tests on 74 crystals, none a known magnet or with a U, 83 quadrupole couplings lay typically 10% from the measured ones, but small ones can be far off, and in four salts with nearly degenerate d orbitals Fe's Mössbauer splittings were mostly 1.6 to 3 times too large."}, "notes": ["The gradients are for atoms at rest. Vzz is the tensor's principal value of largest size. A coupling is the size of eQVzz/h, for the isotope's tabulated quadrupole moment Q (Stone, IAEA, INDC(NDS)-0833, 2021). A site's number counts its element's sites in the structure's order.", "Spin–orbit coupling is left out, which can move the gradients at and beside Te. In our tests it moved some heavy elements' by next to nothing, and Bi's in Bi₂Se₃ by over half.", "The gradients are those of the magnetic state, whose order, uneven filling of the orbitals or slight distortion can give a site a gradient or an asymmetry that the structure's symmetry forbids. Where it makes a site's atoms differ, the largest is given. An NQR line leaves out the hyperfine field of that order, which would split it.", "The remaining notes are on the crystal's structure and ground state.", "r²SCAN+rVV10 can give a metal moments that are too large, or that the real one lacks, and can choose the wrong order."], "structure": {"cell": {"a": 6.936, "c": 18.288}, "sites": [["Mn", "3a", 0, 0, 0], ["Cr", "3a", 0, 0, 0.1876], ["Cr", "3a", 0, 0, 0.6876], ["V", "3a", 0, 0, 0.4977], ["Te", "9b", -0.0017, 0.3154, 0.095], ["Te", "9b", 0.0195, 0.669, 0.2607]], "relaxed_in": "r²SCAN+rVV10", "starting_structure": "a calculated one from the Alexandria database"}, "values": {"sites": {"Mn": {"Vzz_1e21_V_per_m2": 0.34, "asymmetry": 0.0, "isotope": "55Mn", "quadrupole_coupling_size_MHz": 2.67, "highest_NQR_line_MHz": 0.802}, "Cr1": {"Vzz_1e21_V_per_m2": 0.52, "asymmetry": 0.0, "isotope": "53Cr", "quadrupole_coupling_size_MHz": 1.87, "highest_NQR_line_MHz": 0.935}, "Cr2": {"Vzz_1e21_V_per_m2": 0.19, "asymmetry": 0.0, "isotope": "53Cr", "quadrupole_coupling_size_MHz": 0.693, "highest_NQR_line_MHz": 0.346}, "V": {"Vzz_1e21_V_per_m2": 0.88, "asymmetry": 0.0, "Vzz_axis": "along c", "isotope": "51V", "quadrupole_coupling_size_MHz": 1.1, "highest_NQR_line_MHz": 0.236}, "Te1": {"Vzz_1e21_V_per_m2": -17.1, "asymmetry": 0.39}, "Te2": {"Vzz_1e21_V_per_m2": -12.9, "asymmetry": 0.21}}}, "ground_state": {"method": "r²SCAN+rVV10", "program": "dft", "energy_above_hull_meV_per_atom": 64, "magnetic_order": "ferromagnetic"}, "notes_on_the_results": {"notes": ["By Löwdin's projections, V's d orbitals hold 3.85 electrons, and dxy + dx²−y² − (dxz + dyz)/2 − dz² is +0.01, with z along the axis of Vzz. These counts move charge from anions to cations, so they compare only between sites with like neighbours, and to about 0.03 electron. A positive imbalance makes Vzz more positive, but uneven p orbitals, which aren't counted, often outweigh it.", "At Mn, Cr1, Cr2, Te1 and Te2, a coarser mesh of k-points may change the gradient by up to a quarter, or by 0.04 × 10²¹ V/m² where it is small."]}, "run_times": {"this_property": ["r²SCAN+rVV10 single point with electric field gradients, 2 runs (10 atoms, spin-polarised): 1.8 min (9×9×9 k-mesh) and 3.4 min (12×12×12 k-mesh) on 16 vCPUs (AMD EPYC).", "r²SCAN+rVV10 single point (10 atoms, 7×7×7 k-mesh, spin-polarised): 81 s on 16 vCPUs (AMD EPYC).", "Together these used 1.7 vCPU-hours."]}}